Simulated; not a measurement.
{"formula": "MnCuAl2", "space_group": "P4/mmm", "property": "relaxed structure and formation energy", "method": {"name": "r²SCAN", "program": "dft", "known_error": "On magnetic metals in our tests, it missed measured formation enthalpies by 0.08 eV per atom and volumes by 2% on average. Its competing phases and elements may have used any of our builds. Put on one zero, their energies agreed within 0.13 meV per atom in nine of ten, but about one magnetic run in fifty ended in another state."}, "notes": ["A learned potential took the relaxation's first steps, and DFT finished it. No distortion of lower symmetry was looked for, except any that an order of spins or orbitals brings, so the crystal may be unstable against one.", "The hull is built from a list of measured and predicted phases of these elements, in the same method. Most of those were relaxed by a learned potential and then loosely by DFT, which in a few left the potential's cell as it was.", "In our tests the cohesive energies of 22 transition metals missed by 0.4 eV per atom on average, and a compound carries its elements' errors in proportion.", "The states at the Fermi level are averaged over about 0.1 eV.", "The formation energy is relative to antiferromagnetic δ-Mn (lower in r²SCAN than its usual form), fcc Cu and fcc Al.", "r²SCAN can give a metal moments that are too large, or that the real one lacks, and can choose the wrong order."], "structure": {"cell": {"a": 3.915, "c": 3.468}, "sites": [["Mn", "1a", 0, 0, 0], ["Cu", "1c", 0.5, 0.5, 0], ["Al", "2e", 0, 0.5, 0.5]], "relaxed_in": "r²SCAN", "before_relaxation": {"source": "a calculated one from the Alexandria database", "space_group": "P4/mmm", "cell": {"a": 3.937, "c": 3.419}, "sites": [["Mn", "1a", 0, 0, 0], ["Cu", "1c", 0.5, 0.5, 0], ["Al", "2e", 0, 0.5, 0.5]]}}, "values": {"formation_energy_eV_per_atom": -0.283, "energy_above_hull_meV_per_atom": 0, "cohesive_energy_eV_per_atom": 3.86, "band_gap_eV": 0.0, "states_at_fermi_level_per_eV_per_atom": 0.34, "unenhanced_sommerfeld_coefficient_mJ_per_K2_per_mol_of_atoms": 0.81, "density_g_per_cm3": 5.39, "volume_Å3_per_atom": 13.29, "magnetic_order": "ferromagnetic", "kind_of_order_is_decided_in_this_method": true, "net_moment_μB_per_formula_unit": 2.83, "dimensions_of_bonding": 3, "is_polar": false, "nearest_neighbours_Å": {"Cu–Al": 2.62, "Mn–Al": 2.62}, "neighbours": {"Mn": "8 Al at 2.62 Å and 4 Cu at 2.77 Å [cuboctahedron]", "Cu": "8 Al at 2.62 Å and 4 Mn at 2.77 Å [cuboctahedron]", "Al": "4 Mn at 2.62 Å, 4 Cu at 2.62 Å and 4 Al at 2.77 Å [cuboctahedron]"}, "shortest_distances_of_other_pairs_Å": {"Mn–Mn": 3.47, "Cu–Cu": 3.47}, "lowest_mixture_of_other_formulas": [{"formula": "CuAl", "space_group": "C2/m", "share_of_atoms": 0.5, "formation_energy_eV_per_atom": -0.238, "structure_is_from": "the Materials Project"}, {"formula": "MnAl", "space_group": "P4/mmm", "share_of_atoms": 0.5, "formation_energy_eV_per_atom": -0.324, "structure_is_from": "the Materials Project"}], "energy_above_that_mixture_meV_per_atom": -2}, "run_times": {"relaxation_and_ground_state": ["The learned potential PET-OMat, first guess at the structure, which DFT may not use (4 atoms): 12 s on 4 vCPUs (AMD EPYC).", "r²SCAN single point, 14 runs (spin-polarised): from 6 s (4 atoms, 160 k-points) to 20 s (16 atoms, 196 k-points, light settings) on 4 vCPUs (AMD EPYC), summing to 2.1 min.", "r²SCAN single point, 2 runs (16 atoms, spin-polarised): 7 s (150 k-points, light settings) and 12 s (400 k-points) on 16 vCPUs.", "r²SCAN relaxation, 2 runs (4 atoms, spin-polarised): 14 s (686 k-points, 6 steps) and 17 s (768 k-points, 7 steps) on 4 vCPUs (AMD EPYC).", "r²SCAN relaxation, 4 runs (spin-polarised): from 11 s (8 atoms, 7×7×7 k-mesh, 6 steps) to 29 s (16 atoms, 168 k-points, 8 steps) on 16 vCPUs, summing to 72 s.", "r²SCAN single point with band energies (4 atoms, 3,744 k-points, bands at 356 k-points, spin-polarised): 10 s on 16 vCPUs (AMD EPYC).", "Together these used 38 vCPU-minutes."]}}